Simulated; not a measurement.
{"formula": "Cs2RbBi2Br9", "space_group": "P321", "property": "band gap", "method": {"name": "HSE06, without phonons or spin–orbit coupling, but for the values that name the coupling", "program": "dft", "known_error": "In our tests on 56 compounds of Tl, Pb or Bi, HSE06 without spin–orbit coupling missed the measured gap by 0.5 eV on average, and was usually too wide."}, "notes": ["HSE06's band edges were sought on its k-mesh, at points where the ground state's bands lie at or near their edges, and where its own levels pointed to a narrower gap. So a place that symmetry doesn't fix is usually taken from those bands, and is only rough.", "The change that spin–orbit coupling makes to the gap is from HSE06 made self-consistent with it.", "In our tests on 16 gaps under 4 eV, HSE06 with the coupling was 0.2 eV narrower than measured on average, and it can be 1 eV narrower in an ionic crystal.", "Coordinates of k are in the reciprocal axes of the conventional cell."], "values": {"band_gap_eV": 3.23, "gap_type": "indirect, but nearly direct", "valence_top_at": "near k = (0.11, 0.11, 0)", "conduction_bottom_at": "Γ", "least_direct_gap_eV": 3.25, "least_direct_gap_at": "Γ", "band_gap_with_spin_orbit_eV": 2.3, "gap_type_with_spin_orbit": "indirect", "least_direct_gap_with_spin_orbit_eV": 2.5}, "structure": {"cell": {"a": 7.875, "c": 9.788}, "sites": [["Cs", "2d", "1/3", "2/3", 0.3369], ["Rb", "1a", 0, 0, 0], ["Bi", "2d", "1/3", "2/3", 0.8087], ["Br", "3e", 0.4526, 0, 0], ["Br", "6g", 0.1495, 0.8225, 0.6612]], "relaxed_in": "r²SCAN+rVV10", "starting_structure": "a calculated one, made by putting other elements into a structure from the Materials Project or the Crystallography Open Database and relaxing it with the learned potential PET-OMat"}, "ground_state": {"method": "r²SCAN+rVV10", "program": "dft", "energy_above_hull_meV_per_atom": 10, "band_gap_eV": 2.85, "band_gap_with_spin_orbit_eV": 1.97, "magnetic_order": "none"}, "notes_on_the_results": {"notes": ["At their nearest, the two edges' k-points lie 0.18 Å⁻¹ apart."]}, "run_times": {"this_property": ["HSE06 single point with band energies, 2 runs (14 atoms): 17 s (9 k-points, bands at 2 k-points) and 69 s (18 k-points, bands at 4 k-points) on 16 vCPUs.", "HSE06+SOC single point with band energies (14 atoms, 9 k-points, bands at 2 k-points): 93 s on 32 vCPUs (AMD EPYC).", "Together these used 73 vCPU-minutes."]}}